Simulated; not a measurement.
{"step": "WO2Cl2* + Si* → WO2Cl* + SiCl*", "covered_by": "O*, 16 in the cell, or 12.9 a nm²", "face": "tetragonal WSi₂(112)", "about": "Part of a network of reactions for the thermal atomic layer deposition of WSi2 on itself. The slab was cut from the crystal at rev-vdW-DF2's lattice (a = 3.226, c = 7.858 Å), and is 8.4 Å thick, with its lowest 57% of atoms held and Si outermost. In rev-vdW-DF2 it had the lowest surface energy of 19 endings of 9 low-index faces that aren't polar, each in its smallest cell, at chemical potentials midway between those of the film's equilibria with its two neighbouring solids. In rev-vdW-DF2's tests of this slab with Cl, CO and an adatom, a finer k-mesh than the energies' moved an energy of adsorption by up to 0.005 eV (0.3%), a wider cell (where the site was the same) by 0.04 eV (2.4%), and more held layers by 0.09 eV (5.5%), where the percentages are of those energies' mean size. Its outer atoms shift off their symmetric places, in patterns that lie within 0.02 eV a cell of one another. The film is taken to be this form of the crystal, though it may grow in another, or be amorphous.", "method": "Plane-wave PAW DFT in our DFT code. rev-vdW-DF2 made the structures and vibrations, from starts that learned potentials proposed, and r²SCAN+rVV10, optB88-vdW and RPBE are single points on those structures. optB88-vdW is close kin to rev-vdW-DF2, so their agreement shows little. RPBE has no dispersion, so it binds large fragments too weakly, to the slab and to each other. A star marks what is adsorbed. Energies are electronic, with no zero-point energy unless they say so. PET-MAD ran with D3 dispersion. The slab is W24Si60, with its lowest 48 atoms held, in a cell of 1.24 nm² by 25 Å, with a dipole correction. Its k-mesh is 2×2 shifted for structures and 3×3 for energies, which are extrapolated from a Gaussian smearing of 0.2 eV. Each energy had a search for lower electronic states. rev-vdW-DF2's also tested for a magnet, and the other methods have spin only where it found one. In a bond or a structure the slab's atoms are marked (s) and the layer's (l), and z is from the slab's highest atom under the layer alone. Atoms count as bonded within 1.22 times the sum of their covalent radii plus 0.1 Å, and hollows of different stacking aren't told apart. Wavenumbers are with the slab held still, so by the reduced mass the stretch of a bond to one of its atoms is too low, by up to about half where that atom is much the lighter. The layer is held still too, so the stretch of a heavy atom's bond to one of its light atoms can be several times too low. The layer's copies are spectators, and whatever the equation names is added to them. Every structure has that same count, which stay whole on the slab but are arranged anew, and its energy is taken against the layer alone, as its own search arranged it, which needn't be the lowest way. What is added can squeeze the spectators into the rest of a small cell, which can cost more than on a wide face at this coverage. Only a metal atom that is added, bare or in a complex, may bond to spectators, and not if one of its ligands is their like. Any other bond to one counts as another species, and so as another step. Whether such a layer would form, or last at a process's temperature, isn't tested here. Each reactant and product is at its lowest found, in a cell of its own with the whole layer. But WO2Cl2* was sought by landing the free molecule, so a lower form may lie behind a barrier. A path may pass through such a form, and the values still count from the given one.", "the_layer_alone_in_rev-vdW-DF2": {"copies_by_their_bonds": {"O to 2 Si": 12, "O to 2 Si and 1 W": 3, "O to 1 Si and 1 W": 1}, "copies_under_a_slab_atom": 3, "it_rebuilds_the_face": "It moves atoms of the slab by up to about 1.7 Å."}, "search": "The learned potential PET-MAD began 18 scans and 40 guesses with the bonds half made, tried tops in 80 further arrangements of the spectators, and refined the lowest. Another search began from a low pose of WO2Cl2* that DFT had relaxed. DFT tried only the lowest few paths, and a lower one may exist. Moves between sites, of the spectators too, are taken to be faster than the step.", "known_errors": ["Against 15 barriers of small molecules on Ru, Rh, Ir and NiAl, derived from measurements (three are those of functionals that match molecular beams, one of them RPBE), the mean absolute error was 0.41 eV (46% of the mean size) in rev-vdW-DF2, 0.50 (55%) in r²SCAN+rVV10, 0.35 (39%) in optB88-vdW and 0.16 (18%) in RPBE. On average rev-vdW-DF2 put the 7 from the gas 0.56 eV (77%) too low, the 5 splittings on the surface 0.29 eV (31%) too low and the 3 recombinations 0.28 eV (22%) too high. In rev-vdW-DF2, 29 differences between them of over 0.2 eV (0.87 on average) were 58% off, and 86% had the right sign. So rev-vdW-DF2 missed our pass mark (0.2 eV and 25%, with differences under 50% off and 85% right in sign). RPBE met it. Trends between faces are barely tested. No measured case had a halogen, a precursor or a large ligand, or was on Mo or a silicide.", "In all 26 whole reactions that were checked against tabulated enthalpies (of metal halides, carbonyls and RuO₄), all four methods put the way from the gaseous precursor to the film too far uphill, by a mean 1.6 to 1.9 eV a molecule (47% to 57% of the mean size). Their spread doesn't show this error, and how it's shared among the steps is unknown.", "That check is of clean faces. Among spectators only two values were checked, water's binding among O on Ru and CO's barrier to burning among O on Rh (with 0.44 of a layer, against the measured 0.5), and the mean absolute error was 0.18 eV (20% of the mean size) in rev-vdW-DF2, 0.33 (37%) in r²SCAN+rVV10, 0.18 (21%) in optB88-vdW and 0.27 (30%) in RPBE. These are too few for a pass.", "A lower arrangement may exist. A fragment that is no step's reactant has seldom had such a start.", "Of 161 random states and tops on covered faces, a search twice as long from another seed found one lower by over 0.1 eV for 29 (18%), by 1.12 eV at most, and only a higher one for 25. It found one for 1 of the 2 that had none.", "In 14 random cases with no spin in the narrower cells, VASP's r²SCAN+rVV10 gave the saddles' heights over their two ends within 0.008 eV of this program's on average (1.0% of their mean size), and 0.04 eV at worst."], "outcome": "On the lowest proposed path DFT couldn't converge this step's saddle, so the barrier is only an estimate, which may be too high or too low. The top is no stationary point: DFT relaxed it with its reacting coordinates held where PET-MAD's path was highest, and with springs on any other bond within the adsorbate that was about to part. ", "top_above_the_reactants_eV": {"clean": {"rev-vdW-DF2": 0.75, "r²SCAN+rVV10": 0.77, "optB88-vdW": 0.77, "RPBE": 0.7}}, "top_above_the_products_eV": {"clean": {"rev-vdW-DF2": 1.02, "r²SCAN+rVV10": 1.24, "optB88-vdW": 1.03, "RPBE": 1.18}}, "reaction_energy_eV": {"covered": {"rev-vdW-DF2": -0.73, "r²SCAN+rVV10": -1.49, "optB88-vdW": -0.3, "RPBE": 0.12, "range": "1.61 eV, 244% of their mean size (1.19 eV without RPBE)", "signs": "differ, but only by RPBE's"}, "clean": {"rev-vdW-DF2": -0.27, "r²SCAN+rVV10": -0.47, "optB88-vdW": -0.26, "RPBE": -0.48}}, "in_rev-vdW-DF2": {"apart": {"WO2Cl2*": "O to 1 Si", "Si*": "Si to 4 Si and 1 W", "WO2Cl*": "W to 5 Si and 2 W; O to 1 Si; O to 1 Si and 1 W", "SiCl*": "Si to 3 Si and 1 W"}, "at_the_top": {"bonds_to_the_slab_Å": {"W1–Si(s)": [2.43], "O4–Si(s)": [1.75], "O5–Si(s)": [1.75], "Si6–Si(s)": [2.27, 2.37, 2.48, 2.69], "Si6–W(s)": [2.6]}, "own_bonds_Å": {"W1–Cl2": 2.24, "W1–O4": 1.82, "W1–O5": 1.85, "Cl3–Si6": 2.12}, "bader_charge_e": -1.43, "bader_charges_e": {"W1": 1.65, "Cl2": -0.45, "Cl3": -0.68, "O4": -1.23, "O5": -1.2, "Si6": 0.49}, "work_function_eV": {"the_layer_alone": 5.9, "with_it": 5.13}, "moment_of_the_cell_μB": 0.99, "wavenumbers_cm-1": "28 50 57 87 98 105 159 164 227 279 335 356 403 412 459 480 732 815", "to_the_nearest_spectators_Å": ["O4–O(l) 2.49", "O5–O(l) 2.78", "Si6–O(l) 3.09"], "structure_Å": "W1 0.00 0.00 2.32; Cl2 1.56 -1.12 3.47; Cl3 -2.97 1.44 1.99; O4 -1.27 -1.07 1.58; O5 0.61 1.62 1.66; Si6 -3.22 1.01 -0.07; Si(s) 0.81 0.75 0.15; Si(s) -1.27 -1.74 -0.04; Si(s) -2.60 0.41 -2.62; W(s) -3.43 2.80 -1.95; Si(s) -4.05 -1.01 -0.97; Si(s) -1.19 1.92 -1.16; Si(s) -5.41 1.44 -0.49; O(l) -0.85 -3.25 0.45; O(l) 2.42 0.90 -0.32; O(l) -0.93 3.09 0.04"}}, "notes": ["WO2Cl2* is bound differently on the clean face (W to 3 Si and 1 W; O to 1 Si (×2)), so the two faces' values are of unlike states."], "doubts": ["Some of these results are doubtful; see the notes after them."], "notes_on_the_results": {"doubts": ["WO2Cl2*, with the layer, moves an atom of the slab by about 1.69 Å, so it doesn't simply lie on the face as that was cut.", "In rev-vdW-DF2 2 of 5 starts of WO2Cl2* didn't stay as they were. The lowest of those bonded to a spectator, or changed or pushed off one, 0.21 eV below the given state, which may be short-lived.", "On PET-MAD 18 of 112 starts of WO2Cl2* broke up, so it may split where it reaches the slab, as most of those starts put it in a ready hole in the layer. Its state is only the lowest that stayed whole.", "On PET-MAD 13 of 112 starts of WO2Cl2* on the clean face broke up, so it may split as it lands. Its state is only the lowest that stayed whole.", "Si*, with the layer, moves an atom of the slab by about 1.68 Å, so it doesn't simply lie on the face as that was cut.", "WO2Cl*, with the layer, moves an atom of the slab by about 1.96 Å, so it doesn't simply lie on the face as that was cut.", "SiCl*, with the layer, moves an atom of the slab by about 1.86 Å, so it doesn't simply lie on the face as that was cut.", "In rev-vdW-DF2 1 of 5 starts of SiCl* didn't stay as they were. The lowest of those became Cl* + Si*, 0.30 eV above the given state, which may be short-lived.", "The top, with the layer, moves an atom of the slab by about 2.27 Å, so it doesn't simply lie on the face as that was cut.", "The clean face's top moves an atom of the slab by 0.79 Å, so it doesn't simply lie on the face as that was cut."]}, "run_times": ["a search for a fragment's layers with the learned potential PET-MAD (113 atoms): 4,256 s on 16 vCPUs (AMD EPYC).", "anneals by molecular dynamics, and relaxations with a learned potential, and not DFT (100 atoms): 118 s on one shared H100.", "relaxations with a learned potential, and not DFT (100 atoms): 2 s on one shared H100.", "rev-vdW-DF2 relaxation of a slab in our DFT code, 3 runs (100 atoms): 112 to 280 s each on 16 vCPUs (AMD EPYC, Intel Xeon).", "rev-vdW-DF2 single point on a slab in our DFT code, with a search for lower electronic states, 2 runs (100 atoms): 46 to 299 s each on 16 vCPUs (AMD EPYC, Intel Xeon).", "a search for a fragment's poses with the learned potential PET-MAD (89 atoms): 1,208 s on 16 vCPUs (AMD EPYC).", "a search for a step's saddles with the learned potential PET-MAD, 3 runs (90 to 106 atoms): 2,376 to 3,493 s each on 16 vCPUs (AMD EPYC, Intel Xeon).", "a search for a fragment's poses among spectators with the learned potential PET-MAD (105 atoms): 1,379 s on 16 vCPUs (AMD EPYC).", "rev-vdW-DF2 search for a saddle and its ends in our DFT code, with the learned potential PET-MAD choosing the steps, 2 runs (106 atoms): 1,631 to 4,611 s each on 16 vCPUs (AMD EPYC).", "r²SCAN+rVV10 single point on a slab in our DFT code, with a search for lower electronic states (100 atoms): 146 s on 16 vCPUs (AMD EPYC).", "optB88-vdW single point on a slab in our DFT code, with a search for lower electronic states (100 atoms): 60 s on 16 vCPUs (AMD EPYC).", "RPBE single point on a slab in our DFT code, with a search for lower electronic states (100 atoms): 41 s on 16 vCPUs (AMD EPYC).", "rev-vdW-DF2 single point on a slab in our DFT code, with a search for lower electronic states (106 atoms): 624 s on 32 vCPUs (Intel Xeon).", "r²SCAN+rVV10 single point on a slab in our DFT code, with a search for lower electronic states (106 atoms): 674 s on 32 vCPUs (AMD EPYC).", "optB88-vdW single point on a slab in our DFT code, with a search for lower electronic states (106 atoms): 111 s on 32 vCPUs (AMD EPYC).", "RPBE single point on a slab in our DFT code, with a search for lower electronic states (106 atoms): 94 s on 32 vCPUs (AMD EPYC).", "rev-vdW-DF2 force constants of an adsorbate by finite differences in our DFT code (106 atoms): 990 s on 16 vCPUs (AMD EPYC)."]}